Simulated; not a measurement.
{"formula": "Ca4SiP4", "space_group": "P4_2/nmc", "property": "lattice thermal conductivity", "of": {"temperature_K": 600}, "method": {"name": "the phonons' Boltzmann equation with three-phonon, four-phonon and isotope scattering, and wave-like tunnelling between branches, on forces from r²SCAN", "program": "The DFT code, phono3py 4.13 and FourPhonon 1.3, with our own scripts for the force constants", "known_error": "In our test of r²SCAN near 300 K on 44 crystals that are bonded in three dimensions, it lay typically 13% above single crystals' measured values and 50% above polycrystals', and one in ten was off by a factor of 2."}, "notes": ["The crystal is taken as perfectly ordered, and any mixing of its elements on one kind of site, as in a solid solution, would usually lower the conductivity, and greatly if their masses differ widely.", "The conductivity is a mean over directions, for the perfect lattice as it is at 0 K, whether or not that survives to this temperature.", "The force constants were fitted to the forces in 66 randomly displaced supercells, with Born charges found by perturbation theory with r²SCAN.", "The strongest bonds set the cubic forces' share, which says little of a loosely held atom.", "The carriers' medians are weighted by the heat that each mode carries, and that of the free path needn't be the product of the other two. These medians follow whichever modes still carry the heat, so more scattering can raise them.", "Branches are counted from the lowest at each wavevector.", "The phonons' mesh has 441 wavevectors, and a listed mode's share of the heat is that of all its equivalent wavevectors together. The modes nearest Γ also stand for the longer waves that the mesh misses, so their shares, and those of the lowest frequencies, depend on the mesh.", "Tunnelling between branches is in the conductivity, and is left out of the shares of the heat and of the medians.", "Wavevectors q are in the reciprocal axes of the conventional cell."], "caution": "The crystal's structure or ground state is in some doubt; see the notes after the results.", "structure": {"origin_choice": 2, "cell": {"a": 8.256, "c": 6.116}, "sites": [["Ca", "8g", 0.25, 0.0196, 0.5696], ["Si", "2a", 0.75, 0.25, 0.75], ["P", "8g", 0.25, 0.5224, 0.0435]], "relaxed_in": "r²SCAN", "starting_structure": "a calculated one from the Alexandria database"}, "values": {"conductivity_W_per_m_K": 2.4, "conductivity_by_axis_W_per_m_K": {"a": 2.6, "b": 2.6, "c": 2.0}, "isotopically_pure_conductivity_W_per_m_K": 2.4, "conductivity_in_100_nm_grains_W_per_m_K": 1.9, "conductivity_by_axis_within_one_100_nm_grain_W_per_m_K": {"a": 2.0, "b": 2.0, "c": 1.6}, "frequency_below_which_heat_is_carried_in_100_nm_grains_cm-1": {"50%": 76, "90%": 167}, "percent_of_heat_by_the_lowest_three_branches_in_100_nm_grains": 65, "lattice_thermal_diffusivity_mm2_per_s": 1.4, "isochoric_heat_capacity_MJ_per_m3_K": 1.74, "heat_carriers": {"median_free_path_nm": 20, "median_speed_km_per_s": 3.6, "median_lifetime_ps": 4.7, "percent_of_heat_capacity_that_carries_half_the_heat": 0.65}, "frequency_below_which_heat_is_carried_cm-1": {"50%": 60, "90%": 157}, "percent_of_heat_by_frequency_cm-1": {"0 to 40": 31, "40 to 60": 19, "60 to 80": 12, "80 to 100": 13, "100 to 120": 6, "120 to 140": 5, "140 to 160": 5, "160 to 180": 4, "180 to 200": 1, "over 200": 4}, "percent_of_heat_by_branch": {"1": 26, "2": 24, "3": 24, "4": 4, "5": 1, "6": 2, "7 to 54": 20}, "modes_that_carry_the_most_heat": [{"branch": 1, "at": "q = (1/7, 0, 0)", "equivalent_wavevectors": 4, "frequency_cm-1": 22, "speed_km_per_s": 3.8, "lifetime_ps": 51, "percent_of_heat": 5.6}, {"branch": 3, "at": "q = (1/7, 0, 0)", "equivalent_wavevectors": 4, "frequency_cm-1": 39, "speed_km_per_s": 6.6, "lifetime_ps": 16, "percent_of_heat": 5.4}, {"branch": 3, "at": "q = (1/7, 0, 1/9)", "equivalent_wavevectors": 8, "frequency_cm-1": 54, "speed_km_per_s": 6.3, "lifetime_ps": 9.6, "percent_of_heat": 5.3}, {"branch": 2, "at": "q = (1/7, 1/7, 1/9)", "equivalent_wavevectors": 8, "frequency_cm-1": 39, "speed_km_per_s": 3.8, "lifetime_ps": 19, "percent_of_heat": 3.3}, {"branch": 2, "at": "q = (1/7, 1/7, 0)", "equivalent_wavevectors": 4, "frequency_cm-1": 31, "speed_km_per_s": 3.7, "lifetime_ps": 28, "percent_of_heat": 2.6}, {"branch": 2, "at": "q = (0, 0, 1/9)", "equivalent_wavevectors": 2, "frequency_cm-1": 23, "speed_km_per_s": 3.7, "lifetime_ps": 44, "percent_of_heat": 2.5}, {"branch": 1, "at": "q = (0, 0, 1/9)", "equivalent_wavevectors": 2, "frequency_cm-1": 23, "speed_km_per_s": 3.7, "lifetime_ps": 44, "percent_of_heat": 2.5}, {"branch": 1, "at": "q = (1/7, 1/7, 0)", "equivalent_wavevectors": 4, "frequency_cm-1": 30, "speed_km_per_s": 3.5, "lifetime_ps": 29, "percent_of_heat": 2.5}], "heat_capacity_weighted_anharmonic_linewidth_percent_of_frequency": 3.3, "cubic_forces_at_classical_thermal_displacements_percent_of_harmonic": 26, "four_phonon_percent_of_heat_carrying_phonons_scattering": 9, "tunnelling_percent_of_conductivity": 14}, "ground_state": {"method": "r²SCAN", "program": "dft", "energy_above_hull_meV_per_atom": 29, "magnetic_order": "none"}, "notes_on_the_results": {"notes": ["The conductivity would be 10% higher without four-phonon scattering, and unchanged in the relaxation-time approximation.", "Our own correction for the longest sound waves, which phono3py's mesh samples poorly, gives 13% of the conductivity.", "The grains' walls are taken to scatter every phonon. The conductivity in grains includes 0.34 W/(m K) of tunnelling, which was calculated again with the walls' scattering added to the modes' widths. The values by axis within one grain include tunnelling.", "Tunnelling isn't calculated again for the mean values without four-phonon scattering and with one isotope of each element, but is held at 0.34 W/(m K).", "By the fitted force constants, the lowest optical mode at Γ is 97 cm⁻¹, moving the atoms mostly perpendicular to c, with 76% of its kinetic energy on Ca and 24% on P; and the lowest mode of the waves that double the cell, at X, is 73 cm⁻¹, moving the atoms mostly along c, with 51% of its kinetic energy on Ca and 39% on P. A mode can be low because its atoms are heavy, so these shares needn't show which atom is held most loosely.", "A separate calculation of its harmonic spectrum, by frozen waves, found no imaginary mode at its own wavevectors.", "The remaining notes are on the crystal's structure and ground state.", "The crystal lies 29 meV per atom above another structure of this formula, one from the Materials Project in space group P-43n.", "At its size, the gap in r²SCAN is typically 20 to 40% too narrow, by our tests, and can be under half the real one."]}, "run_times": {"this_property": ["Drawing of randomly displaced supercells: 1 s on 4 vCPUs (AMD EPYC).", "r²SCAN single point, 70 runs: from 6 s (54 atoms, 6 k-points) to 33 s (90 atoms, 2×2×2 k-mesh) on 16 vCPUs, summing to 15 min.", "r²SCAN DFPT permittivity and Born charges with their ground state (18 atoms, 54 k-points, 128-point k-mesh for the density and further k-points of its own for the field's response): 70 s on 16 vCPUs (AMD EPYC).", "phono3py and FourPhonon, phonon Boltzmann transport with three-phonon scattering and randomly sampled four-phonon processes, after a fit of force constants to given forces (18 atoms, 441 three-phonon q-points): 2.8 min on 16 vCPUs (AMD EPYC).", "Together these used 5.0 vCPU-hours."]}}